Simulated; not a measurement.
{"formula": "ScMoC2", "space_group": "P6_3/mmc", "property": "electric field gradients and quadrupole couplings", "method": {"name": "r²SCAN", "program": "dft", "known_error": "In our tests on 74 crystals, 83 quadrupole couplings of various elements lay typically 10% from the measured ones, and within 25% four times in five, though small ones can be far off."}, "notes": ["The gradients are for atoms at rest. Vzz is the tensor's principal value of largest size. A coupling is the size of eQVzz/h, for the isotope's tabulated quadrupole moment Q (Stone, IAEA, INDC(NDS)-0833, 2021)."], "caution": "Some of these results are doubtful; see the notes after them.", "values": {"sites": {"Sc": {"Vzz_1e21_V_per_m2": 0.74, "asymmetry": 0.0, "Vzz_axis": "along c", "isotope": "45Sc", "quadrupole_coupling_size_MHz": 3.95, "highest_NQR_line_MHz": 0.846}, "Mo": {"Vzz_1e21_V_per_m2": -4.25, "asymmetry": 0.0, "isotope": "95Mo", "quadrupole_coupling_size_MHz": 2.26, "highest_NQR_line_MHz": 0.679}, "C": {"Vzz_1e21_V_per_m2": 0.79, "asymmetry": 0.0}}}, "structure": {"cell": {"a": 3.125, "c": 10.479}, "sites": [["Sc", "2a", 0, 0, 0], ["Mo", "2c", "1/3", "2/3", 0.25], ["C", "4f", "1/3", "2/3", 0.6348]], "relaxed_in": "r²SCAN", "starting_structure": "a guess, made by putting other elements into another crystal's structure, and relaxing or resizing it with learned potentials"}, "ground_state": {"method": "r²SCAN", "program": "dft", "energy_above_hull_meV_per_atom": 6, "magnetic_order": "none"}, "notes_on_the_results": {"notes": ["At Mo and C, a coarser mesh of k-points may change the gradient by up to a quarter, or by 0.04 × 10²¹ V/m² where it is small."]}, "run_times": {"this_property": ["r²SCAN single point with electric field gradients (8 atoms, 5,408 k-points): 9 s on 16 vCPUs (AMD EPYC).", "r²SCAN single point with electric field gradients (8 atoms, 2,400 k-points): 10 s on 4 vCPUs (AMD EPYC).", "Together these used 3.1 vCPU-minutes."]}}